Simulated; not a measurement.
{"formula": "Ba2ZnBiP", "space_group": "P2_1/m", "property": "Seebeck coefficient against doping and temperature", "of": {"carriers": "holes"}, "method": {"name": "Boltzmann equation at a constant relaxation time, on r²SCAN's bands with spin–orbit coupling and without rVV10", "program": "The DFT code and BoltzTraP2 26.3.1", "known_error": "In our tests on 18 doped crystals with gaps under 1 eV in r²SCAN, it missed 76 measured coefficients by 24 μV/K in the median, and nine in ten by under 100. Our checks add no k-points between the lines that a note describes, so a value can occasionally be off by several times what they show, above all where many bands cross near an edge, as in a supercell."}, "notes": ["The undoped values hang on the gap, and the coefficient above all on the assumption that electrons and holes have the same relaxation time. At 300 K they hold only for a perfect crystal, since a real one's defects can outnumber so few carriers.", "Each mass is that of one parabolic band with as many holes and the same conductivity or Seebeck coefficient. Those are of the holes alone, and count the undoped crystal's own among them.", "While one sign of carrier conducts, the coefficient depends on how the relaxation time changes with energy, and not on its length. The second set of values has scattering in proportion to the density of states, which in doped crystals missed measurements by more, nearly always falling short, and sometimes had the wrong sign.", "The highest power factor is sought among the dopings of 10¹⁷ to 10²¹ per cm³ that give the coefficient the carriers' own sign, and leave the Fermi level within 0.5 eV of the gap.", "Doping only moves the Fermi level in the static crystal's bands, which is crude at 10²¹ per cm³. Phonon drag and polarons are left out, and whether the crystal can be so doped or so heated isn't calculated.", "The remaining notes are on the crystal's structure and ground state.", "Without spin–orbit coupling, the gap in r²SCAN+rVV10 of a compound of Pb, Bi or Po can be far wider than the real one, as it is in PbTe and Bi₂Te₃.", "With spin–orbit coupling a gap in r²SCAN+rVV10 is usually too narrow, so it needn't be nearer the real one than the gap without."], "caution": "Some of these results are doubtful; see the notes after them.", "structure": {"cell": {"a": 7.794, "b": 4.65, "c": 9.96, "beta": 106.88}, "sites": [["Ba", "2e", 0.1984, 0.25, 0.3939], ["Ba", "2e", 0.2322, 0.25, 0.9691], ["Zn", "2e", 0.5236, 0.25, 0.7413], ["Bi", "2e", 0.6783, 0.25, 0.3029], ["P", "2e", 0.8261, 0.25, 0.8261]], "relaxed_in": "r²SCAN+rVV10", "starting_structure": "a calculated one from the Alexandria database"}, "values": {"net_doping_per_cm3": [1e+18, 1e+19, 1e+20, 1e+21], "seebeck_coefficient_microvolt_per_K": {"300 K": [348, 169, 63, null], "600 K": [302, 264, 114, null], "900 K": [131, 217, 152, 25]}, "seebeck_coefficient_with_scattering_by_density_of_states_microvolt_per_K": {"300 K": [284, 108, 13, null], "600 K": [333, 188, 45, null], "900 K": [243, 212, 79, -39]}, "seebeck_coefficient_by_axis_microvolt_per_K": {"best conducting": {"300 K": [350, 171, 64, null], "600 K": [353, 268, 117, null], "900 K": [202, 250, 155, 25]}, "second": {"300 K": [351, 172, 66, null], "600 K": [204, 265, 114, null], "900 K": [-31, 163, 144, -8]}, "third": {"300 K": [326, 147, 32, null], "600 K": [16, 213, 69, null], "900 K": [-124, -35, 102, 119]}}, "conductivity_over_relaxation_time_1e18_per_ohm_m_s": {"300 K": [0.13, 1.2, 9.4, null], "600 K": [0.19, 1.1, 8.6, null], "900 K": [0.94, 1.3, 7.5, 29]}, "conductivity_over_relaxation_time_by_axis_1e18_per_ohm_m_s": {"best conducting": {"300 K": [0.31, 3.0, 23, null], "600 K": [0.43, 2.6, 21, null], "900 K": [2.1, 3.2, 19, 77]}, "second": {"300 K": [0.051, 0.49, 3.9, null], "600 K": [0.081, 0.43, 3.6, null], "900 K": [0.45, 0.57, 3.0, 7.8]}, "third": {"300 K": [0.032, 0.28, 1.3, null], "600 K": [0.051, 0.2, 1.1, null], "900 K": [0.29, 0.29, 0.91, 2.8]}}, "undoped_seebeck_coefficient_microvolt_per_K": {"300 K": 370, "600 K": 179, "900 K": 114}, "undoped_seebeck_coefficient_with_scattering_by_density_of_states_microvolt_per_K": {"300 K": 710, "600 K": 361, "900 K": 245}, "undoped_seebeck_coefficient_by_axis_microvolt_per_K": {"best conducting": {"300 K": 569, "600 K": 287, "900 K": 190}, "second": {"300 K": -176, "600 K": -97, "900 K": -67}, "third": {"300 K": 51, "600 K": -77, "900 K": -126}}, "undoped_conductivity_over_relaxation_time_1e18_per_ohm_m_s": {"300 K": 0.00078, "600 K": 0.13, "900 K": 0.91}, "undoped_conductivity_over_relaxation_time_by_axis_1e18_per_ohm_m_s": {"best conducting": {"300 K": 0.0016, "600 K": 0.29, "900 K": 2.0}, "second": {"300 K": 0.00041, "600 K": 0.068, "900 K": 0.45}, "third": {"300 K": 0.00031, "600 K": 0.047, "900 K": 0.29}}, "undoped_carriers_of_each_sign_per_cm3": {"300 K": 4500000000000000.0, "600 K": 9.1e+17, "900 K": 7.5e+18}, "fermi_level_below_the_valence_band_top_eV": {"300 K": [-0.04, 0.04, 0.19, null], "600 K": [-0.12, -0.01, 0.16, null], "900 K": [-0.11, -0.06, 0.13, 0.49]}, "conductivity_mass_in_electron_masses": {"300 K": [0.21, 0.23, 0.3, null], "600 K": [0.26, 0.26, 0.33, null], "900 K": [0.32, 0.32, 0.38, 0.97]}, "seebeck_mass_in_electron_masses": {"300 K": [0.32, 0.34, 0.46, null], "600 K": [0.38, 0.39, 0.46, null], "900 K": [0.42, 0.43, 0.45, 0.28]}, "highest_power_factor_over_relaxation_time_1e10_W_per_m_K2_s": {"300 K": 3.8, "600 K": 11, "900 K": 17}, "doping_at_that_power_factor_per_cm3": {"300 K": 3e+19, "600 K": 7e+19, "900 K": 1e+20}, "seebeck_coefficient_at_that_power_factor_microvolt_per_K": {"300 K": 113, "600 K": 131, "900 K": 152}, "gap_of_these_bands_eV": 0.42}, "ground_state": {"method": "r²SCAN+rVV10", "program": "dft", "energy_above_hull_meV_per_atom": 5, "magnetic_order": "none"}, "notes_on_the_results": {"notes": ["The undoped crystal's own electrons and holes change the coefficient by 10 μV/K or more up to 10¹⁸ per cm³ at 600 K and up to 10¹⁹ at 900 K, and the second set's often at heavier doping and lower temperature too. Those values hang on the gap, and on giving electrons and holes the same relaxation time. r²SCAN usually makes a gap too narrow. HSE06 gives these bands a gap of 0.64 eV.", "The bands have a gap of 0.42 eV, against a gap of 0.57 eV without spin–orbit coupling.", "Within 0.3 eV of their top, the valence bands have maxima at Γ (one valley).", "The sums count the calculated bands' states within 1.2 eV of the band edges, with BoltzTraP2's limit on the Fermi function's argument (fd._FD_XMAX) set to 60. For the second set, our script finds the mean squared velocity at each energy in bins of 0.005 meV, on up to eight randomly shifted k-meshes.", "BoltzTraP2 interpolated the bands from 969 k-points that symmetry leaves distinct, and misses further points near the edges by about 1 meV. The crystal's lattice planes lie up to 9.5 Å apart, so each k-point near a band edge was put on a line of 12 across the zone, at right angles to those planes. As a check, the sums were repeated with lines of half as many, and with a Fourier series that is smoother from one line to the next, each time with other random shifts. That changes the given tables of Seebeck coefficients and conductivities by 4% or less, with a coefficient's size taken as at least 86 μV/K and at most 500.", "A null Seebeck coefficient at one doping is where the Fermi level would lie over 0.5 eV beyond the gap, which wasn't calculated.", "The values without an axis are for grains of all orientations side by side. In so low a symmetry the axes are the conductivity's principal ones, which are found anew at each doping and temperature. It can conduct under 5% as well along the third as it does at best, so the coefficient there is of little use, and a few carriers of the other sign can set it."]}, "run_times": {"this_property": ["r²SCAN single point, 2 runs (10 atoms): 10 s (32 k-points) and 20 s (120 k-points) on 4 vCPUs (AMD EPYC).", "r²SCAN single point with band energies (10 atoms, 72 k-points, bands at 119 k-points): 12 s on 16 vCPUs (AMD EPYC).", "r²SCAN single point with band energies, 2 runs (10 atoms, 72 k-points): 17 s (bands at 15 k-points) and 22 s (bands at 20 k-points) on 4 vCPUs (AMD EPYC).", "r²SCAN+SOC single point with band energies, 4 runs (10 atoms, 60 k-points): from 22 s (bands at 29 k-points) to 54 s (bands at 161 k-points) on 16 vCPUs, summing to 2.7 min.", "r²SCAN+SOC single point with band energies, 3 runs (10 atoms, 60 k-points, bands at 199 k-points): 2.9 to 3.7 min each on 16 vCPUs (Intel Xeon), summing to 10 min.", "BoltzTraP2, band interpolation and Boltzmann transport, 3 runs (10 atoms, 8 bands): from 15 s to 38 s (both of those: 969 irreducible k-points) on 4 vCPUs (AMD EPYC), summing to 80 s.", "BoltzTraP2, band interpolation and search for valleys (10 atoms, 8 bands, 378 irreducible k-points): 9 s on 4 vCPUs (AMD EPYC).", "Together these used 3.6 vCPU-hours."]}}